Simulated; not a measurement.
{"material": "amorphous Si₉₀C₁₀ at 2.368 g/cm³", "nominal_atomic_percent": {"C": 10.0, "Si": 90.0}, "how_its_cells_were_made": "Learned potentials (NEPs) cooled 6 melts of about 100 atoms (starting temperature 2600 to 3100 K) at 6 to 27 K/ps, at the stated density. Of several coolings of each, the amorphous one of lowest energy was annealed by the learned potential PET-MAD. The amorphous ones were 2 from NEP89 and 4 from the NEP fitted to PBEsol. VASP, in r²SCAN+rVV10 without spin, then relaxed each glass's atoms at 0 K. Springs hindered gas molecules from forming while it was hot. The density is an input. So fast a quench leaves far more dangling bonds than a real film has, and the composition may really crystallise or unmix.", "cell": "Number 4 of 6. One cell's values scatter about the glass's.", "atoms_in_the_cell": {"C": 10, "Si": 90}, "structure": {"method": "A learned potential's quench, last relaxed in r²SCAN+rVV10 by our DFT code.", "cubic_cell_side_angstrom": 12.291, "positions_angstrom": {"C": [[8.8, 8.09, 3.16], [9.5, 10.88, 1.97], [6.26, 8.48, 5.04], [7.68, 5.72, 1.4], [6.59, 5.84, 4.5], [6.76, 10.72, 3.19], [6.01, 7.83, 2.13], [8.81, 7.32, 6.3], [8.27, 8.53, 0.03], [9.42, 10.26, 5.15]], "Si": [[10.15, 9.82, 8.21], [6.87, 7.65, 11.27], [11.28, 3.56, 10.24], [3.17, 1.49, 4.12], [9.64, 11.73, 10.88], [9.75, 6.6, 9.59], [6.49, 8.57, 9.07], [11.84, 5.6, 9.06], [3.52, 1.13, 1.82], [5.86, 1.25, 1.09], [9.59, 2.29, 5.06], [2.99, 2.15, 8.52], [11.22, 0.57, 0.08], [8.57, 10.02, 3.38], [6.27, 9.68, 6.45], [5.63, 9.19, 3.41], [5.04, 7.99, 0.5], [3.24, 9.7, 3.21], [1.95, 11.61, 9.98], [7.46, 2.04, 4.19], [2.34, 7.5, 2.91], [5.33, 6.92, 5.54], [8.46, 12.21, 8.4], [0.84, 1.54, 4.73], [11.62, 5.29, 6.78], [9.69, 4.51, 4.27], [4.07, 3.63, 4.41], [2.82, 4.51, 8.37], [4.64, 0.38, 5.63], [12.11, 7.44, 5.9], [10.13, 8.71, 6.09], [8.48, 10.46, 0.36], [6.12, 5.95, 2.62], [0.13, 7.02, 3.65], [11.26, 10.21, 2.36], [7.79, 7.37, 4.72], [10.69, 7.97, 2.53], [8.85, 4.38, 2.01], [5.45, 10.54, 10.05], [1.66, 6.37, 9.61], [11.15, 4.51, 1.27], [3.09, 6.76, 5.0], [2.23, 2.52, 0.24], [0.59, 3.81, 5.4], [10.88, 12.04, 7.59], [0.65, 11.84, 6.0], [9.0, 4.49, 10.28], [11.91, 4.78, 3.5], [3.12, 1.3, 10.72], [9.34, 5.47, 6.4], [2.89, 8.01, 8.42], [8.58, 7.98, 8.08], [2.35, 10.26, 5.35], [0.78, 9.86, 11.16], [8.44, 3.91, 8.04], [9.87, 7.95, 11.45], [5.11, 1.57, 7.59], [11.0, 0.99, 3.8], [7.84, 7.61, 1.63], [2.86, 11.19, 1.36], [9.74, 0.51, 1.88], [0.5, 11.12, 0.81], [1.19, 0.64, 8.14], [3.52, 4.52, 0.33], [3.48, 10.25, 8.89], [8.06, 11.17, 6.25], [6.26, 3.62, 7.38], [10.88, 9.79, 10.41], [1.9, 8.24, 6.34], [11.51, 1.74, 8.71], [12.14, 2.77, 12.28], [4.73, 4.18, 2.27], [3.0, 6.79, 0.74], [6.3, 3.99, 5.05], [6.65, 12.1, 4.55], [5.34, 4.16, 11.13], [11.08, 11.11, 4.61], [5.04, 4.91, 8.88], [2.65, 4.69, 5.97], [6.48, 11.26, 1.34], [4.16, 10.68, 6.71], [11.39, 6.82, 0.51], [9.59, 1.91, 7.37], [7.27, 5.35, 11.84], [6.27, 0.38, 9.29], [4.73, 10.28, 0.09], [5.04, 7.06, 7.99], [5.45, 1.73, 11.11], [7.92, 2.15, 1.91], [1.22, 7.5, 11.71]]}}, "density": {"method": "It's an input.", "g_per_cm3": 2.37}, "pressure": {"method": "The static pressure at that density, in r²SCAN+rVV10 by our DFT code.", "known_error": "It was within 1.5 GPa of VASP's in 19 films. It depends on the quench, and isn't a prediction of a deposited film's stress.", "gpa": -1.9}, "thermal_conductivity": {"method": "Calculated by the harmonic theory of Allen and Feldman, in r²SCAN+rVV10 without spin, by our plane-wave PAW DFT code. That relaxed the cell's atoms again at its volume, to 0.003 eV/Å, and found its force constants by perturbation theory, at 500 eV and the k-point (¼, ¼, ¼). They were interpolated to 4×4×4 wavevectors. The long-ranged forces of the Born charges are left out in this cell, where the filled and empty levels at that k-point, which may be a defect's, lie within 0.5 eV, and the levels there are smeared by 0.05 eV. A mode's diffusivity sums its couplings to the others by the heat flux, and we gave that sum's delta function a Gaussian's standard deviation of 1.2 meV, which is four spacings of the lower half of the modes. The modes have Bose–Einstein statistics, and the structure is frozen at every temperature. Anharmonicity, the long free paths of sound waves, any electrons' heat and a film's interfaces are left out.", "known_error": "It failed its check, and can read far too low. For 17 films of silicon nitride, silicon and carbon at room temperature, it gave a median 0.7 of the measured value, and 0.4 to 1.0 for eight in ten. It told them apart no better than one constant does. Hydrogenated silicon came out at a third of the measured value, and a bulk diamond-like carbon at under a tenth. Three carbon films read 0.8 to 1.5 at room temperature, and 0.4 to 0.9 at 100 K.", "cautions": ["Some of these results are doubtful; see the notes after them."], "at_300_k_w_per_m_k": 0.806, "along_x_y_and_z_at_300_k_w_per_m_k": [0.772, 0.879, 0.766], "by_temperature_w_per_m_k": {"100 K": 0.456, "150 K": 0.619, "200 K": 0.714, "250 K": 0.77, "300 K": 0.806, "400 K": 0.845, "500 K": 0.865, "600 K": 0.876}, "notes_on_the_results": {"cautions": ["In this cell, halving or doubling the Gaussian changes the value at 300 K by 11%.", "In this cell, halving or doubling the Gaussian changes the value at 100 K by 18%."]}}, "run_times": ["r²SCAN+rVV10 relaxation, perturbation theory and Allen–Feldman sums in our DFT code (100 atoms): 669 s on 16 vCPUs (AMD EPYC)."]}